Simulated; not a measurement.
{"formula": "PtSe2", "space_group": "R-3m", "property": "band gap under pressure", "method": {"name": "r²SCAN+rVV10, from cells of slightly less and more volume with the shape and atoms relaxed, at 0 K", "program": "dft", "known_error": "In our tests of r²SCAN on nine mostly stiff crystals without moments, the gap's dE/d ln V was on average 1.0 eV from the measured one and its dE/dP 7 meV per GPa, though a soft crystal's error per GPa can be many times that."}, "notes": ["Its molecules, chains or layers are only weakly bound to one another, so the modulus, and any slope per GPa, is rough.", "The slopes leave out spin–orbit coupling, which can change them."], "caution": "The crystal's structure or ground state is in some doubt; see the notes after the results.", "values": {"gap_slope_with_pressure_meV_per_GPa": -260, "gap_slope_with_log_volume_eV": 7.24, "least_direct_gap_slope_with_log_volume_eV": 3.35, "hydrostatic_bulk_modulus_GPa": 27.9}, "structure": {"cell": {"a": 3.708, "c": 33.216}, "sites": [["Pt", "6c", 0, 0, 0.0804], ["Se", "6c", 0, 0, 0.2132], ["Se", "6c", 0, 0, 0.3745]], "relaxed_in": "r²SCAN+rVV10", "starting_structure": "a calculated one from the Open Quantum Materials Database"}, "ground_state": {"method": "r²SCAN+rVV10", "program": "dft", "energy_above_hull_meV_per_atom": 5, "band_gap_eV": 0.18, "band_gap_with_spin_orbit_eV": 0.18, "magnetic_order": "none"}, "notes_on_the_results": {"notes": ["With 1% less and more volume (steps of 0.01 in ln V), and the shape and atoms relaxed, the pressure changes by +0.29 and −0.26 GPa, which is a bulk modulus of 27.9 GPa. Each 1% of volume changes a by 0.03% and c by 0.94%.", "The r²SCAN+rVV10 gap changes by −72 meV when squeezed and by +72 meV when stretched, so dE/d ln V is 7.24 eV and dE/dP is −259.7 meV per GPa.", "The least direct gap changes by −33 meV when squeezed and by +34 meV when stretched, so its dE/d ln V is 3.35 eV and its dE/dP is −120.2 meV per GPa.", "The remaining notes are on the crystal's structure and ground state.", "The crystal lies 5 meV per atom above another structure of this formula, a measured one (COD 1539198) in space group P-3m1.", "In r²SCAN+rVV10, a gap as narrow as this crystal's is often half the real one, or less."]}, "run_times": {"this_property": ["r²SCAN+rVV10 relaxation in a fixed cell, 5 runs (6 atoms, 432 k-points): from 6 s (1 step) to 10 s (4 steps) on 16 vCPUs (AMD EPYC), summing to 36 s.", "r²SCAN+rVV10 single point with band energies, 3 runs (6 atoms, 196 k-points): from 10 s (bands at 113 k-points) to 11 s (bands at 114 k-points) on 4 vCPUs (AMD EPYC), summing to 32 s.", "Together these used 12 vCPU-minutes."]}}